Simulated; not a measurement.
{"formula": "SmF3", "space_group": "Pnma", "property": "band gap under pressure", "method": {"name": "r²SCAN, from cells of slightly less and more volume with the shape and atoms relaxed, at 0 K", "program": "our DFT code", "known_error": "In our tests of r²SCAN on nine mostly stiff crystals without moments, the gap's dE/d ln V was on average 1.0 eV from the measured one and its dE/dP 7 meV per GPa, though a soft crystal's error per GPa can be many times that; none of those tests used our PAW files with 4f in the core."}, "notes": ["With 4f held in the core, the band edges are those of the other electrons, and the real crystal may have a 4f level between them.", "The remaining notes are on the crystal's structure and ground state.", "Sm is calculated as trivalent, with its 4f electrons held in the core, so their moment and levels are left out. Its PAW file is pslibrary's, regenerated with an added f projector that was set by agreement with VASP.", "Sm's empty 4f level may really lie below the conduction band, and narrow the gap.", "The gap in r²SCAN is usually too narrow, unless a real 4f level lies inside it."], "values": {"gap_slope_with_pressure_meV_per_GPa": 49.4, "gap_slope_with_log_volume_eV": -6.2, "least_direct_gap_slope_with_log_volume_eV": -6.13, "hydrostatic_bulk_modulus_GPa": 125}, "structure": {"cell": {"a": 6.637, "b": 7.023, "c": 4.385}, "sites": [["Sm", "4c", 0.1318, 0.25, 0.0657], ["F", "4c", 0.4811, 0.25, 0.9241], ["F", "8d", 0.1652, 0.5647, 0.8922]], "relaxed_in": "r²SCAN", "starting_structure": "a measured one from the Crystallography Open Database"}, "ground_state": {"method": "r²SCAN", "program": "our DFT code", "energy_above_hull_meV_per_atom": 0, "band_gap_eV": 8.75, "magnetic_order_without_4f_moments": "none"}, "notes_on_the_results": {"notes": ["With 2% less and more volume (steps of 0.02 in ln V), and the shape and atoms relaxed, the pressure changes by +2.62 and −2.40 GPa, which is a bulk modulus of 125 GPa. Each 1% of volume changes a by 0.20%, b by 0.30% and c by 0.50%.", "The r²SCAN gap changes by +120 meV when squeezed and by −128 meV when stretched, so dE/d ln V is −6.20 eV and dE/dP is 49.4 meV per GPa.", "The least direct gap changes by +122 meV when squeezed and by −123 meV when stretched, so its dE/d ln V is −6.13 eV and its dE/dP is 48.9 meV per GPa."]}, "run_times": {"this_property": ["Our DFT code, r²SCAN relaxation in a fixed cell, 6 runs (16 atoms, 180 k-points): from 10 s (1 step) to 15 s (3 steps) on 16 vCPUs (AMD EPYC), summing to 79 s.", "Our DFT code, r²SCAN single point with band energies, 3 runs (16 atoms, 48 k-points): from 12 s to 12 s (both of those: bands at 58 k-points) on 4 vCPUs (AMD EPYC), summing to 36 s.", "Together these used 23 vCPU-minutes."]}}